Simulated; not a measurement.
{"material": "amorphous Sb₂₄S₅₉Te₁₇", "family": "selector and phase-change alloys", "design": {"base": "S", "second": "Sb", "second_percent": 24, "third": "Te", "third_percent": 17, "fourth": null, "fourth_percent": 0}, "nominal_atomic_percent": {"S": 59.0, "Sb": 24.0, "Te": 17.0}, "method": "One cell of this glass. A learned potential (a NEP) made a melt of about 100 atoms at 1400 K. The DFT code then cooled it on r²SCAN+rVV10's own forces, from 1200 to 300 K at 14 K/ps under 0.3 GPa, at Γ, with large-core PAW datasets, a cutoff of 300 eV, a smearing of 0.15 eV, steps of 7 fs and a loose convergence of the electrons. It then relaxed the atoms and the volume at 0 K, with its usual datasets. One cell's values scatter about the glass's. The load was chosen to bring six trial glasses near their measured densities when a learned potential cooled them. So fast a quench leaves more disorder than a real glass has, and the composition may really crystallise or unmix. The DFT code calculated the cells in r²SCAN+rVV10 at Γ, without spin. A cell counts as relaxed if no force is over 0.15 eV/Å. A learned potential proposes how the ions follow a strain or a field, and directions in which it slides are pinned. That can leave one cell's modulus a fifth too high. The moduli are Voigt's averages, an upper bound. Neighbours are counted within 0.4 Å of the sum of their covalent radii but not across four-membered rings, and their means are over the atoms. The mean bond length averages each kind of bond's median. The formation energy is from the elements' crystals, in the same build and at the same cutoff but on their own k-meshes, with no correction. The electrons' responses are plain r²SCAN's. ε∞ and the Born charges are by perturbation theory, on a shifted 2×2×2 mesh. The spectrum is the DFT code's, of independent electrons on a 2×2×2 mesh, with the empty bands raised by HSE06's shift. Tauc's line is fitted where α is 100,000 to 400,000 per cm. The index is at 1550 nm, from that spectrum alone. The index leaves out the defects' absorption, below the Tauc gap or under 0.25 eV in r²SCAN. From that cut up to the foot of the range of Tauc's fit, or to 0.2 eV above the cut if that is higher, ε₂ is capped by a curve of Tauc's form, (1 − cut/E)², which is scaled to meet the spectrum there, so that ε₂ falls to zero with no step. That shape is a choice. The cut, and the share of ε₂ that the cap keeps, are the whole glass's. A nearly gapless cell's index can be a fifth from the others'.", "check_against_measurements": "None of these values has been checked against measurements.", "atoms_in_the_cell": {"S": 59, "Sb": 24, "Te": 17}, "density_g_per_cm3": 3.969, "youngs_modulus_gpa": null, "mean_coordination": 2.3, "mean_bond_length_angstrom": 2.445, "formation_energy_ev_per_atom": -0.077, "static_dielectric_constant": 16.645, "refractive_index": 2.831, "tauc_gap_ev": 1.352, "bulk_modulus_gpa": null, "shear_modulus_gpa": null, "electronic_dielectric_constant": 8.14, "hse06_gap_between_levels_at_gamma_ev": 1.34, "failures": [], "structure_relaxed_by_dft": {"cubic_cell_side_angstrom": 14.296, "positions_angstrom": {"S": [[3.822, 7.395, 1.425], [3.395, 2.474, 13.66], [1.341, 14.012, 13.391], [3.804, 8.389, 12.353], [12.17, 3.683, 7.674], [10.694, 9.125, 1.977], [13.814, 5.103, 1.213], [8.762, 2.43, 1.226], [6.804, 7.104, 13.366], [2.971, 11.676, 10.768], [5.701, 0.942, 5.265], [14.063, 7.536, 9.206], [7.949, 4.891, 10.841], [4.799, 3.09, 2.49], [10.402, 4.572, 4.475], [9.268, 8.145, 10.772], [5.668, 4.565, 1.322], [11.51, 9.893, 12.863], [10.375, 5.628, 13.451], [5.454, 6.387, 2.216], [5.967, 2.432, 11.121], [11.503, 1.251, 5.307], [4.895, 4.336, 5.9], [1.302, 0.727, 6.157], [13.052, 6.419, 6.005], [2.063, 5.468, 4.032], [8.459, 5.163, 8.869], [11.323, 2.282, 10.881], [3.576, 2.092, 8.449], [12.446, 9.667, 5.402], [9.298, 13.399, 10.988], [1.148, 6.339, 12.172], [0.78, 2.422, 2.705], [12.041, 6.279, 12.478], [1.647, 5.136, 7.282], [10.218, 12.197, 6.844], [14.029, 10.6, 1.179], [11.544, 12.541, 3.306], [8.56, 11.084, 7.431], [12.04, 7.681, 2.046], [7.74, 12.587, 3.622], [12.601, 9.457, 11.192], [11.79, 1.591, 1.987], [3.798, 8.52, 5.126], [12.516, 0.813, 0.227], [4.181, 0.152, 8.468], [8.689, 6.466, 2.002], [9.821, 0.964, 2.193], [6.455, 14.177, 13.548], [7.922, 10.803, 13.035], [6.359, 8.695, 7.548], [2.076, 4.76, 9.246], [9.203, 2.207, 13.521], [4.863, 11.003, 1.977], [0.14, 3.025, 12.156], [9.521, 7.76, 7.035], [3.151, 7.964, 8.942], [7.136, 9.159, 3.821], [9.258, 1.498, 8.117]], "Sb": [[9.069, 7.752, 14.013], [1.632, 8.599, 11.07], [10.387, 6.726, 9.063], [14.181, 5.003, 10.398], [2.056, 1.481, 11.81], [11.12, 7.593, 5.132], [2.494, 1.256, 4.039], [4.361, 10.79, 12.597], [6.406, 3.092, 4.415], [11.721, 2.831, 13.238], [6.066, 7.541, 5.319], [5.834, 11.177, 4.262], [1.19, 7.603, 7.285], [12.727, 4.018, 5.316], [1.865, 4.436, 1.8], [6.957, 7.208, 10.912], [2.281, 7.787, 3.324], [0.745, 12.143, 11.929], [7.914, 14.165, 5.513], [8.975, 1.522, 10.566], [13.726, 7.174, 14.155], [8.702, 13.14, 13.33], [10.413, 10.828, 4.677], [11.666, 1.258, 7.762]], "Te": [[1.546, 13.267, 2.506], [11.582, 10.598, 9.246], [4.247, 13.218, 1.439], [5.495, 3.516, 8.108], [10.692, 5.241, 2.082], [5.352, 0.125, 11.373], [14.061, 13.857, 9.915], [2.724, 13.111, 6.57], [13.058, 13.636, 4.796], [4.211, 3.971, 12.001], [1.674, 9.717, 14.186], [6.787, 12.777, 7.748], [12.437, 11.76, 14.092], [1.264, 11.446, 4.489], [6.686, 10.628, 10.938], [13.939, 11.6, 8.331], [4.475, 9.969, 8.272]]}}, "notes_on_the_results": {"why_null": "Values of youngs_modulus_gpa, bulk_modulus_gpa and shear_modulus_gpa that aren't known to be sound are left out."}, "run_times": ["melt and quench on a learned NEP in LAMMPS, and an anneal on PET-MAD-S 1.6, of which only 4 hot melts are used here, 6 runs (100 atoms): 1,115 to 1,406 s each on 4 vCPUs (AMD EPYC).", "r²SCAN+rVV10 dynamics in the DFT code, for one of a quench's four stages, 16 runs (100 atoms): 239 to 351 s each on one H100.", "r²SCAN+rVV10 relaxation, 4 runs (100 atoms): 110 to 190 s each on 8 vCPUs (AMD EPYC, Intel Xeon).", "r²SCAN optical spectrum and HSE06 levels in the DFT code, 4 runs (100 atoms): 92 to 191 s each on 16 vCPUs (AMD EPYC, Intel Xeon).", "r²SCAN+rVV10 elastic constants in the DFT code, with the ions' moves proposed by the learned potential PET-MAD-S 1.6, 4 runs (100 atoms): 154 to 348 s each on 16 vCPUs (AMD EPYC, Intel Xeon).", "r²SCAN response to a field in the DFT code, 4 runs (100 atoms): 17 to 26 s each on one H100.", "r²SCAN+rVV10 force constants in the DFT code, along moves proposed by the learned potential PET-MAD-S 1.6, 4 runs (100 atoms): 117 to 207 s each on 16 vCPUs (AMD EPYC, Intel Xeon)."]}